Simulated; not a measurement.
{"formula": "YAl", "space_group": "Cmcm", "property": "orbital make-up of the electronic states", "method": {"name": "r²SCAN, with Löwdin's projections of the states", "program": "our DFT code", "known_error": "In our tests on 61 crystals, our DFT code and VASP agreed within 0.05 eV on a centre and 1 point on a share nine times in ten, but another choice of orbitals often changes a share by 10 to 60% of itself, and typically moves a centre by 0.1 eV, or by 0.3 for an early metal's d and 0.7 for a metal's p."}, "notes": ["Our DFT code projects the states on free atoms' orbitals, made orthogonal by Löwdin's method, and our own script averages over energy, so counts and shares are approximate.", "A shell's centre is the mean energy of the middle 80% of its filled states, over all its element's atoms, and its marks are the means around their 10% and 90% points. Its count includes its share of the bonds, so a formally empty shell has one too.", "Energies are from the Fermi level, and states are counted down to −17 eV. A shell may have gaps between its marks, so its centre is a mean and needn't be a level. Weight in a distant band can pull a mark far out, and the centre too.", "Densities of states are of both spins, and are converged to about 5%, except beside narrow peaks and in dips. Those at the Fermi level are averaged over about 0.1 eV, so beside a steep edge they take in its tail.", "The rest of the states lies in shells that aren't named, such as most elements' outer s, or in no orbital, as between the atoms. Most metals' empty p shells aren't projected on, so their neighbours' counts and shares take in part of that weight.", "The d shell of Y is wide enough to take in part of the neighbours' states, so its weight in the filled states and at the Fermi level can be too high.", "The remaining notes are on the crystal's structure and ground state.", "A crystal with this formula and space group has been made, but this one began from another, predicted structure, and needn't have the same arrangement of atoms."], "values": {"filled_shells": {"Y 4d": {"electrons_per_atom": 2.1, "centre_eV": -1.59, "lower_mark_eV": -4.6, "upper_mark_eV": -0.3}, "Al 3p": {"electrons_per_atom": 2.4, "centre_eV": -2.32, "lower_mark_eV": -5.6, "upper_mark_eV": -0.5}}, "states_at_the_fermi_level_per_eV_per_atom": 0.56, "mean_states_per_eV_per_atom_in_ranges_from_the_fermi_level": {"−1.5 to 0 eV": 0.68, "−0.3 to 0 eV": 0.56, "0 to 0.3 eV": 0.63, "0 to 1.5 eV": 0.77}, "shares_at_the_fermi_level_percent": {"Y 4d": 69, "Al 3p": 20, "the rest": 11}, "states_at_the_fermi_level_per_eV_per_atom_of_its_element": {"Y 4d": 0.77, "Al 3p": 0.23}}, "structure": {"cell": {"a": 8.974, "b": 7.467, "c": 5.62}, "sites": [["Y", "8g", 0.1845, 0.3483, 0.25], ["Al", "4a", 0, 0, 0], ["Al", "4c", 0, 0.6916, 0.25]], "relaxed_in": "r²SCAN", "starting_structure": "a calculated one from the Alexandria database"}, "ground_state": {"method": "r²SCAN", "program": "our DFT code", "energy_above_hull_meV_per_atom": 9, "magnetic_order": "none"}, "notes_on_the_results": {"notes": ["Within 1.5 eV of the Fermi level the density of states, per eV and atom and averaged over about 0.1 eV, is highest (0.99) at +0.70 eV. Within 1.5 eV of the Fermi level it is lowest (0.46) at −1.30 eV.", "The remaining notes are on the crystal's structure and ground state.", "The crystal lies 9 meV per atom above another structure of this formula, one built by analogy with a form of TbAl, in space group Pbcm."]}, "run_times": {"this_property": ["Our DFT code, r²SCAN single point with density of states (8 atoms, 252 k-points, 12×12×12 k-mesh for the density of states): 15 s on 16 vCPUs (Intel Xeon)."]}}